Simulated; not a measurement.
{"formula": "HfTiBi4", "space_group": "I422", "property": "orbital make-up of the electronic states", "method": {"name": "r²SCAN+rVV10, with Löwdin's projections of the states", "program": "our DFT code", "known_error": "In our tests on 61 crystals, our DFT code and VASP agreed within 0.05 eV on a centre and 1 point on a share nine times in ten, but another choice of orbitals often changes a share by 10 to 60% of itself, and typically moves a centre by 0.1 eV, or by 0.3 for an early metal's d and 0.7 for a metal's p."}, "notes": ["Our DFT code projects the states on free atoms' orbitals, made orthogonal by Löwdin's method, and our own script averages over energy, so counts and shares are approximate.", "A shell's centre is the mean energy of the middle 80% of its filled states, over all its element's atoms, and its marks are the means around their 10% and 90% points. Its count includes its share of the bonds, so a formally empty shell has one too.", "Energies are from the Fermi level, and states are counted down to −17 eV. A shell may have gaps between its marks, so its centre is a mean and needn't be a level. Weight in a distant band can pull a mark far out, and the centre too.", "Densities of states are of both spins, and are converged to about 5%, except beside narrow peaks and in dips. Those at the Fermi level are averaged over about 0.1 eV, so beside a steep edge they take in its tail.", "The rest of the states lies in shells that aren't named, such as most elements' outer s, or in no orbital, as between the atoms. Most metals' empty p shells aren't projected on, so their neighbours' counts and shares take in part of that weight.", "These states are calculated without spin–orbit coupling, which would split Bi 6p and Hf 5d."], "caution": "The crystal's structure or ground state is in some doubt; see the notes after the results.", "values": {"filled_shells": {"Hf 5d": {"electrons_per_atom": 3.2, "centre_eV": -2.35, "lower_mark_eV": -7.8, "upper_mark_eV": -0.7}, "Ti 3d": {"electrons_per_atom": 2.9, "centre_eV": -1.52, "lower_mark_eV": -4.4, "upper_mark_eV": -0.5}, "Bi 6s": {"electrons_per_atom": 1.8, "centre_eV": -11.27, "lower_mark_eV": -12.9, "upper_mark_eV": -7.6}, "Bi 6p": {"electrons_per_atom": 3.3, "centre_eV": -3.13, "lower_mark_eV": -6.5, "upper_mark_eV": -1.0}}, "states_at_the_fermi_level_per_eV_per_atom": 0.36, "mean_states_per_eV_per_atom_in_ranges_from_the_fermi_level": {"−1.5 to 0 eV": 0.63, "−0.3 to 0 eV": 0.21, "0 to 0.3 eV": 0.68, "0 to 1.5 eV": 0.8}, "shares_at_the_fermi_level_percent": {"Bi 6p": 43, "Ti 3d": 32, "Hf 5d": 16, "Bi 6s": 4, "the rest": 5}, "states_at_the_fermi_level_per_eV_per_atom_of_its_element": {"Hf 5d": 0.35, "Ti 3d": 0.7, "Bi 6s": 0.024, "Bi 6p": 0.23}}, "structure": {"cell": {"a": 7.053, "c": 6.012}, "sites": [["Hf", "2a", 0, 0, 0], ["Ti", "2b", 0, 0, 0.5], ["Bi", "8j", 0.1545, 0.6545, 0.25]], "relaxed_in": "r²SCAN+rVV10", "starting_structure": "a calculated one from the Open Quantum Materials Database"}, "ground_state": {"method": "r²SCAN+rVV10", "program": "our DFT code", "energy_above_hull_meV_per_atom": 9, "magnetic_order": "none"}, "notes_on_the_results": {"notes": ["Within 1.5 eV of the Fermi level the density of states, per eV and atom and averaged over about 0.1 eV, is highest (1.18) at +1.20 eV. Within 1.5 eV of the Fermi level it is lowest (0.19) at −0.15 eV.", "The remaining notes are on the crystal's structure and ground state.", "Spin–orbit coupling takes the ground state's density of states at the Fermi level from 0.36 to 0.53 per eV per atom. So large a change may come from a sharp peak, and is then unreliable."]}, "run_times": {"this_property": ["Our DFT code, r²SCAN+rVV10 single point with density of states (6 atoms, 8×8×8 k-mesh, 14×14×14 k-mesh for the density of states): 25 s on 16 vCPUs (AMD EPYC)."]}}